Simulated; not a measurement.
{"formula": "C32H16I2N8Sn", "space_group": "P-1", "property": "effective masses", "method": {"name": "r²SCAN+rVV10 without spin–orbit coupling or phonons, as the bare bands' conductivity masses, averaged over each edge's carriers at 300 K", "program": "The DFT code and BoltzTraP2 26.3.1"}, "notes": ["A carrier's mass is the harmonic mean over directions.", "The distance to the next band is the least at one k-point, among the states within 0.1 eV of the edge.", "Values are capped at 50 mₑ. A heavier mass is only rough, and the interpolation's noise can make it far too light.", "Coordinates of k are in the reciprocal axes of the conventional cell."], "caution": "Some of these results are doubtful; see the notes after them.", "values": {"electron_mass_mₑ": 2.9, "electron_masses_by_direction_mₑ": {"at 5° from b": 1.2, "at 17° from the normal to the bc plane": 6.5, "at 18° from [1−11]": 16}, "electron_density_of_states_mass_mₑ": 4.6, "effective_density_of_conduction_states_at_300_K_per_cm3": 2.5e+20, "conduction_bottom_at": "Γ", "distance_to_the_next_conduction_band_eV": 0.04, "hole_mass_mₑ": 7.7, "hole_masses_by_direction_mₑ": {"at 8° from [110]": 4.0, "at 11° from [10−1]": 7.8, "at 20° from [1−11]": "over 50"}, "hole_density_of_states_mass_mₑ": 8.0, "effective_density_of_valence_states_at_300_K_per_cm3": 5.7e+20, "valence_top_at": "zone-boundary point k = (0.5, 0.5, 0.5)", "distance_to_the_next_valence_band_eV": 0.38}, "structure": {"cell": {"a": 7.532, "b": 8.403, "c": 11.694, "alpha": 73.26, "beta": 75.07, "gamma": 85.9}, "sites": [["Sn", "1a", 0, 0, 0], ["C", "2i", -0.003, 0.2291, 0.16], ["C", "2i", 0.0253, 0.6645, 0.6494], ["C", "2i", 0.0645, 0.7703, 0.7118], ["C", "2i", 0.1011, 0.7036, 0.5229], ["C", "2i", 0.18, 0.9102, 0.649], ["C", "2i", 0.1902, 0.9951, 0.7389], ["C", "2i", 0.1941, 0.325, 0.9597], ["C", "2i", 0.2153, 0.8426, 0.4605], ["C", "2i", 0.257, 0.9469, 0.5229], ["C", "2i", 0.2718, 0.2294, 0.7898], ["C", "2i", 0.3239, 0.4427, 0.8651], ["C", "2i", 0.3705, 0.3837, 0.7597], ["C", "2i", 0.4047, 0.5859, 0.8656], ["C", "2i", 0.4246, 0.3888, 0.3461], ["C", "2i", 0.4973, 0.4664, 0.6539], ["C", "2i", 0.4697, 0.3303, 0.2414], ["N", "2i", 0.0874, 0.9039, 0.8507], ["N", "2i", 0.1175, 0.3344, 0.0731], ["N", "2i", 0.1708, 0.2016, 0.9092], ["N", "2i", 0.2777, 0.1376, 0.7135], ["H", "2i", 0.0621, 0.4436, 0.3014], ["H", "2i", 0.0726, 0.626, 0.4698], ["H", "2i", 0.2717, 0.8679, 0.3619], ["H", "2i", 0.3471, 0.053, 0.4754], ["H", "2i", 0.325, 0.322, 0.4281], ["H", "2i", 0.3715, 0.6301, 0.9471], ["H", "2i", 0.4036, 0.2188, 0.2428], ["H", "2i", 0.4638, 0.5837, 0.4245], ["I", "2i", 0.275, 0.8301, 0.1163]], "relaxed_in": "r²SCAN+rVV10", "starting_structure": "a measured one from the Crystallography Open Database"}, "ground_state": {"method": "r²SCAN+rVV10", "program": "dft", "energy_above_hull_meV_per_atom": 216, "magnetic_order": "none"}, "notes_on_the_results": {"notes": ["The valence band comes within 0.02 eV of its top at Γ too.", "Holes, whose edge lies at the zone-boundary point k = (0.5, 0.5, 0.5): 4.05 mₑ at 8° from [110], 7.85 at 11° from [10−1] and 68 at 20° from [1−11], with a harmonic mean of 7.71. Their band comes within 0.02 eV of that edge at Γ, where the gap counts as direct. Their density-of-states mass, with all bands and valleys, is 8.04 mₑ. At the edge's own wavevector, the next band lies 0.50 eV lower. Among the states within 0.1 eV of the edge, that vertical distance falls to about 0.38 eV.", "The remaining notes are on the crystal's structure and ground state.", "In our tests on crystals of molecules, so narrow a gap in r²SCAN+rVV10 was typically 25 to 40% narrower than HSE06's, which may itself be too narrow."], "on_the_method": {"known_error": "We have no test on crystals of molecules or on bands as narrow as its holes', whose masses depend strongly on the functional, and whose real carriers often hop as small polarons."}}, "run_times": {"this_property": ["r²SCAN+rVV10 single point with band energies, 5 runs (59 atoms, 18 k-points): from 43 s (bands at 283 k-points) to 75 s (bands at 268 k-points) on 16 vCPUs, summing to 4.8 min.", "BoltzTraP2, band interpolation and Boltzmann transport (59 atoms, 4 bands, 566 irreducible k-points): 4 s on 4 vCPUs (Intel Xeon).", "Together these used 78 vCPU-minutes."]}}